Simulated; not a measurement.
{"formula": "K3GaH6", "space_group": "Cmc2_1", "property": "band gap", "method": {"name": "HSE06, without phonons or spin–orbit coupling, but for the values that name the coupling", "program": "dft", "known_error": "In our tests on crystals other than halides to which it gave 4 to 6 eV, HSE06 missed 14 measured band gaps by 0.4 eV on average, nearly always too narrow, and 28 edges of absorption by as much, either way."}, "notes": ["Coordinates of k are in the reciprocal axes of the conventional cell."], "caution": "The crystal's structure or ground state is in some doubt; see the notes after the results.", "structure": {"cell": {"a": 12.593, "b": 7.497, "c": 7.393}, "sites": [["K", "4a", 0, 0.0592, 0], ["K", "8b", 0.208, 0.2954, 0.479], ["Ga", "4a", 0, 0.4422, 0.7864], ["H", "4a", 0, 0.3258, 0.6063], ["H", "4a", 0, 0.3503, 0.2522], ["H", "8b", 0.1025, 0.3856, 0.8981], ["H", "8b", 0.1692, 0.0072, 0.2324]], "relaxed_in": "r²SCAN", "starting_structure": "a calculated one from the Alexandria database"}, "values": {"band_gap_eV": 4.44, "gap_type": "indirect", "valence_top_at": "zone-boundary point k = (0.5, 0.5, 0)", "conduction_bottom_at": "Γ", "least_direct_gap_eV": 4.48, "least_direct_gap_at": "Γ", "band_gap_with_spin_orbit_eV": 4.44}, "ground_state": {"method": "r²SCAN", "program": "dft", "energy_above_hull_meV_per_atom": 27, "band_gap_eV": 3.84, "magnetic_order": "none"}, "notes_on_the_results": {"notes": ["Spin–orbit coupling doesn't change the gap in r²SCAN on this structure, and so is taken not to change HSE06's.", "The remaining notes are on the crystal's structure and ground state.", "The crystal's relaxation moved far from the starting structure."]}, "run_times": {"this_property": ["HSE06 single point with band energies (20 atoms, 3×3×3 k-mesh, bands at 8 k-points): 14 s on 16 vCPUs (AMD EPYC).", "r²SCAN+SOC single point with band energies (20 atoms, 36 k-points, with a search for the band edges over many further k-points): 55 s on 16 vCPUs (Intel Xeon).", "Together these used 18 vCPU-minutes.", "Of these, the runs added for a study of the band edges with spin–orbit coupling (methods run: r²SCAN+SOC) used 15 vCPU-minutes.", "A calculation may also rest on runs that weren't added for it."]}}